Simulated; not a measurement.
{"formula": "ZrNiP2", "space_group": "P4/nmm", "property": "Seebeck coefficient against doping and temperature", "of": {"carriers": "holes"}, "method": {"name": "Boltzmann equation at a constant relaxation time, on r²SCAN's bands with spin–orbit coupling", "program": "The DFT code and BoltzTraP2 26.3.1", "known_error": "In our tests on six undoped semimetals at 300 K, it had the wrong sign in four, and missed the measured coefficients by 9 to 177 μV/K. In later tests with the DFT code on ScAs and WSi₂, whose bands overlap by over 1 eV, it had the right signs, and missed their small coefficients by up to 7 μV/K. Our only test on a doped crystal whose bands overlap by over 0.1 eV in r²SCAN was Cu₃SbSe₄, which is really a semiconductor, and there it missed measured coefficients by up to 340 μV/K."}, "notes": ["Each mass is that of one parabolic band with as many holes and the same conductivity or Seebeck coefficient. Those are of the holes alone, and count the undoped crystal's own among them.", "The values without an axis are for grains of all orientations side by side.", "While one sign of carrier conducts, the coefficient depends on how the relaxation time changes with energy, and not on its length. The second set of values has scattering in proportion to the density of states, which in doped crystals missed measurements by more, nearly always falling short, and sometimes had the wrong sign. Among undoped semimetals it had the measured sign in CoSi, NbP, NbAs, TaAs and ScAs, but on r²SCAN's bands not in Fe₂VAl.", "Doping only moves the Fermi level in the static crystal's bands, which is crude at 10²¹ per cm³. Phonon drag and polarons are left out, and whether the crystal can be so doped or so heated isn't calculated."], "caution": "Some of these results are doubtful; see the notes after them.", "structure": {"origin_choice": 2, "cell": {"a": 3.597, "c": 8.942}, "sites": [["Zr", "2c", 0.25, 0.25, 0.2695], ["Ni", "2a", 0.75, 0.25, 0], ["P", "2b", 0.75, 0.25, 0.5], ["P", "2c", 0.25, 0.25, 0.8469]], "relaxed_in": "r²SCAN", "starting_structure": "a calculated one from the Materials Project"}, "values": {"seebeck_coefficient_microvolt_per_K": null}, "ground_state": {"method": "r²SCAN", "program": "dft", "energy_above_hull_meV_per_atom": 25, "magnetic_order": "none"}, "notes_on_the_results": {"notes": ["The interpolation misses further points by about 12 meV, which is more than our check allows. So the figures are only a guide, and aren't counted as this crystal's values.", "The undoped crystal's own electrons and holes change the coefficient by 10 μV/K or more up to 10²¹ per cm³ at 300 K, up to 10²¹ at 600 K and up to 10²¹ at 900 K, and the second set's often at heavier doping and lower temperature too. Those values, of which some even have their sign reversed, hang on the overlap, and on giving electrons and holes the same relaxation time. r²SCAN can close a real gap.", "The bands have an overlap of 1.64 eV, against an overlap of 1.63 eV without spin–orbit coupling. A narrow gap or an overlap can change much with the method, and these results with it.", "Within 0.3 eV of their top, the valence bands have maxima at Z (one valley). Valleys with a barrier of under 15 meV between them count as one.", "BoltzTraP2 interpolated the bands from 778 k-points that symmetry leaves distinct, and misses further points in and around the overlap by about 12 meV.", "If the real crystal has a gap, even HSE06 may leave it too narrow or closed, since the structure was relaxed without one, which can move the bonds that set it.", "The undoped values hang on the overlap, and the coefficient above all on the assumption that electrons and holes have the same relaxation time.", "No doping that was calculated gives the coefficient the carriers' own sign, so they have no power factor."]}, "run_times": {"this_property": ["r²SCAN+SOC single point with band energies, 4 runs (8 atoms, 432 k-points): from 15 s (bands at 50 k-points) to 35 s (bands at 259 k-points) on 16 vCPUs (AMD EPYC), summing to 1.8 min.", "BoltzTraP2, band interpolation and Boltzmann transport (8 atoms, 14 bands, 778 irreducible k-points): 27 s on 4 vCPUs (AMD EPYC).", "BoltzTraP2, band interpolation and search for valleys (8 atoms, 14 bands, 778 irreducible k-points): 21 s on 4 vCPUs (AMD EPYC).", "Together these used 32 vCPU-minutes."]}}